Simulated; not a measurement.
{"formula": "Ni5Cu2Zn2", "space_group": "P-1", "property": "Bader charges", "method": {"name": "r²SCAN, with Bader's analysis of the density", "program": "our DFT code", "known_error": "In our tests on over 100 crystals, our DFT code's and VASP's mean charges of an element differed by 0.01 e in the median, and by about 0.3 e at most, in perchlorates, where our DFT code's match a calculation with all the electrons."}, "notes": ["Sites are numbered by element in the order of the structure's list, and are given only where an element's atoms differ by 0.05 e or more.", "A Bader charge is not an oxidation state: in a salt it's usually smaller, and in an alloy it also counts how the atoms share the space.", "Our own script averages the atoms' charges, and gives any maximum of the density on a bond between two like atoms of a non-metal or metalloid to those atoms.", "Electrons between the atoms, as in an electride, count as an atom's unless the density has a maximum there."], "caution": "The crystal's structure or ground state is in some doubt; see the notes after the results.", "structure": {"cell": {"a": 4.346, "b": 4.352, "c": 6.606, "alpha": 109.26, "beta": 89.8, "gamma": 119.78}, "sites": [["Ni", "1a", 0, 0, 0], ["Ni", "2i", 0.1114, 0.5549, 0.3349], ["Ni", "2i", 0.214, 0.1029, 0.6643], ["Cu", "2i", 0.4453, 0.2243, 0.3367], ["Zn", "2i", 0.3319, 0.6638, 0.0005]], "relaxed_in": "r²SCAN", "starting_structure": "a calculated one from the Alexandria database"}, "values": {"mean_charges_e": {"Ni": -0.1, "Cu": -0.01, "Zn": 0.26}, "charges_of_unlike_sites_e": {"Ni1": -0.18, "Ni2": -0.08, "Ni3": -0.08}, "mean_basin_volumes_Å3": {"Ni": 11.3, "Cu": 11.0, "Zn": 10.9}}, "ground_state": {"method": "r²SCAN", "program": "our DFT code", "energy_above_hull_meV_per_atom": 65, "magnetic_order": "ferromagnetic", "kind_of_order_is_decided_in_this_method": false}, "notes_on_the_results": {"notes": ["The remaining notes are on the crystal's structure and ground state.", "Another structure of this formula, one from Alexandria in space group C2/m, lies 19 meV per atom below the crystal.", "The magnetic order is undecided, since the lowest states are too close to rank with confidence. DFT often gives a metal weak moments that the real one lacks, so this one's may not be real."]}, "run_times": {"this_property": ["Our DFT code, r²SCAN single point with Bader charges (9 atoms, 1,008 k-points, spin-polarised): 2.4 min on 16 vCPUs (Intel Xeon)."]}}